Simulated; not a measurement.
{"formula": "CaCoIrP2", "space_group": "I-4m2", "property": "plasma frequency and Fermi velocity", "method": {"name": "r²SCAN", "program": "The DFT code and BoltzTraP2 26.3.1", "known_error": "In our tests on 28 metals, its plasma frequencies missed the measured ones by 13% in the median and were mostly too high, most of all in the magnets Fe and FeSn, at 1.7 and 2.6 times the measured."}, "notes": ["BoltzTraP2 interpolated the bands from 240 irreducible k-points. The sums over the Fermi surface are at 300 K, without spin–orbit coupling, averaged over magnetic domains. The plasma frequency is Drude's, unscreened. All electrons are taken to have one mean free path λ, which isn't calculated. Correlations that make electrons heavier are left out.", "These are the figures of the magnetic order that is given, and can change much with that order.", "The remaining notes are on the crystal's structure and ground state.", "r²SCAN puts the magnetic metals Cr, Fe and Co too low in energy beside many of their compounds, so one that has been made can seem unstable, most of all where that element is among its competing phases.", "r²SCAN can give a metal moments that are too large, or that the real one lacks, and can choose the wrong order."], "values": {"plasma_frequency_eV": 2.86, "rms_fermi_velocity_1e5_m_per_s": 3.75, "resistivity_times_mean_free_path_1e-16_ohm_m2": 24.3, "lowest_plasma_frequency_eV": 2.54, "highest_plasma_frequency_eV": 3.4, "resistivity_times_mean_free_path_along_best_axis_1e-16_ohm_m2": 18.2, "resistivity_times_mean_free_path_along_worst_axis_1e-16_ohm_m2": 29.3}, "structure": {"cell": {"a": 3.967, "c": 9.635}, "sites": [["Ca", "2a", 0, 0, 0], ["Co", "2c", 0, 0.5, 0.25], ["Ir", "2d", 0, 0.5, 0.75], ["P", "4e", 0, 0, 0.3746]], "relaxed_in": "r²SCAN", "starting_structure": "a calculated one from the Alexandria database"}, "ground_state": {"method": "r²SCAN", "program": "dft", "energy_above_hull_meV_per_atom": 80, "magnetic_order": "antiferromagnetic"}, "notes_on_the_results": {"notes": ["The plasma frequency is 2.54 eV in the ab plane and 3.40 along c, with a root mean square of 2.86. On their own k-mesh, these sums have 0.34 states per eV and atom at the Fermi level.", "The resistivity times λ is 29.3 × 10⁻¹⁶ Ω m² in the ab plane and 18.2 along c, with a harmonic mean of 24.3."]}, "run_times": {"this_property": ["r²SCAN single point with band energies, 3 runs (10 atoms, 600 k-points, spin-polarised): from 23 s (bands at 240 k-points) to 25 s (bands at 320 k-points) on 16 vCPUs (AMD EPYC), summing to 72 s.", "BoltzTraP2, band interpolation and Boltzmann transport, 2 runs (10 atoms, 10 bands): 7 s (108 irreducible k-points) and 8 s (240 irreducible k-points) on 4 vCPUs (AMD EPYC).", "Together these used 20 vCPU-minutes."]}}